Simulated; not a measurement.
{"step": "CH3C* → CH2C* + H*", "face": "ε-TaN(10-11)", "about": "Part of a network of reactions for the thermal atomic layer deposition of TaN on itself. The slab was cut from the crystal at rev-vdW-DF2's lattice (a = 5.210, c = 2.913 Å), and is 9.2 Å thick, with its lowest 58% of atoms held and N outermost. In rev-vdW-DF2 it had the lowest surface energy of 12 endings with the film's own formula, of 4 low-index faces that aren't polar, each in its smallest cell. In rev-vdW-DF2's tests of this slab with Cl, CO and an adatom, a finer k-mesh than the energies' moved an energy of adsorption by up to 0.02 eV (0.7%), a wider cell (where the site was the same) by 0.006 eV (0.3%), and more held layers by 0.03 eV (1.1%), where the percentages are of those energies' mean size. Vibrations are taken on a rigid slab, so by the reduced mass the stretch of a bond to one of its N, other than H's, can be a quarter or more too low. The film is taken to be this form of the crystal, though it may grow in another, or be amorphous.", "method": "Plane-wave PAW DFT in our DFT code. rev-vdW-DF2 made the structures and vibrations, from starts that learned potentials proposed, and r²SCAN+rVV10, optB88-vdW and RPBE are single points on those structures. optB88-vdW is close kin to rev-vdW-DF2, so their agreement shows little, and RPBE has no dispersion, so it binds large fragments too weakly. A star marks what is adsorbed. Each fragment is alone in its cell on a clean face, where a film that grows is crowded and rough. Energies are electronic, with no zero-point energy unless they say so. The slab is Ta48N48, with its lowest 56 atoms held, in a cell of 1.12 nm² by 25 Å, with a dipole correction. Its k-mesh is 2×2 shifted for structures and 3×3 shifted for energies, which are extrapolated from a Gaussian smearing of 0.2 eV. Each energy had a search for lower electronic states. rev-vdW-DF2's also tested for a magnet, and the other methods have spin only where it found one. Wavenumbers are with the slab held still, so by the reduced mass the stretch of a bond to one of its atoms is too low, by up to about half where that atom is much the lighter. Reactants and products are each at their lowest found, and apart, from runs that aren't among those timed here. Atoms count as bonded within 1.22 times the sum of their covalent radii plus 0.1 Å, and hollows of different stacking aren't told apart.", "search": "The learned potential PET-MAD began 18 scans and 40 guesses with the bonds half made, and refined the lowest, which it also tried at 24 other places. Another learned potential climbed from 32 copies of the lowest tops. DFT tried 2 of the lowest paths, and a lower one may exist. Moves between sites and conformers are taken to be faster than the step. One calculator jumped between all these structures, which is the likely cause of any warning on its trajectory's energy.", "known_errors": ["Against 15 barriers of small molecules on Ru, Rh, Ir and NiAl, derived from measurements (three are those of functionals that match molecular beams, one of them RPBE), the mean absolute error was 0.41 eV (46% of the mean size) in rev-vdW-DF2, 0.50 (55%) in r²SCAN+rVV10, 0.35 (39%) in optB88-vdW and 0.16 (18%) in RPBE. On average rev-vdW-DF2 put the 7 from the gas 0.56 eV (77%) too low, the 5 splittings on the surface 0.29 eV (31%) too low and the 3 recombinations 0.28 eV (22%) too high. In rev-vdW-DF2, 29 differences between them of over 0.2 eV (0.87 on average) were 58% off, and 86% had the right sign. So rev-vdW-DF2 missed our pass mark (0.2 eV and 25%, with differences under 50% off and 85% right in sign). RPBE met it. Trends between faces are barely tested. No measured case had a halogen, a precursor or a large ligand, or was on Mo or a silicide.", "A random 162 steps were searched again on PET-MAD alone, about three times as hard and from another seed. In rev-vdW-DF2 its top was over 0.1 eV lower (about 14% of a typical barrier) in 24, and that much higher in 11. Only 10 of the lower ones were converged saddles that lead to the products, and those were at most 0.5 eV lower.", "As a test of the program alone, VASP made r²SCAN+rVV10 single points on the same structures for 1099 steps of smaller fragments without spin. Its barriers differed from our DFT code's by a mean 0.004 eV (0.6% of their mean size), and by at most 0.03."], "outcome": "The top is a saddle that was converged on DFT's forces, with a negative curvature along its mode. DFT relaxations from its two sides gave the structures before and after it. Those could stop at 0.05 eV/Å, so either may be a shelf and no true minimum. The saddle's mode hardly changes the reacting C–H distance, so it's mainly another motion, such as a turn, a slide or an approach to the slab.", "top_above_the_reactants_eV": {"rev-vdW-DF2": 0.83, "r²SCAN+rVV10": 0.9, "optB88-vdW": 0.78, "RPBE": 0.96, "range": "0.18 eV, 21% of their mean size (0.12 eV without RPBE)"}, "reaction_energy_eV": {"rev-vdW-DF2": -0.41, "r²SCAN+rVV10": -0.38, "optB88-vdW": -0.4, "RPBE": -0.26, "range": "0.15 eV, 41% of their mean size (0.03 eV without RPBE)", "signs": "agree"}, "rates": {"about": "By transition-state theory, at kT/h over the highest in free energy of the top and the two sides, with no tunnelling, diffusion or count of equivalent paths. Where two fragments meet, a constant is per site, and is to be multiplied by both coverages. The adsorbate's atoms vibrate harmonically on a rigid slab, with imaginary modes and those under 50 cm⁻¹ raised to that, which understates the entropy of what is loosely bound.", "°C": [200, 300, 400], "forward": {"rev-vdW-DF2_zero_point_change_to_the_top_eV": -0.14, "rev-vdW-DF2_prefactor_over_the_top_at_300_°C_per_s": "1.9e+12", "log10_rate_constant_per_s": {"rev-vdW-DF2": [4.9, 6.2, 7.2], "r²SCAN+rVV10": [4.1, 5.6, 6.6], "optB88-vdW": [5.4, 6.6, 7.5], "RPBE": [3.5, 5.0, 6.2], "range": [1.9, 1.6, 1.3], "range_without_RPBE": [1.3, 1.0, 0.9]}}, "backward": {"rev-vdW-DF2_zero_point_change_to_the_top_eV": -0.04, "rev-vdW-DF2_prefactor_over_the_top_at_300_°C_per_s": "9.0e+12", "log10_rate_constant_per_s": {"rev-vdW-DF2": [0.2, 2.5, 4.1], "r²SCAN+rVV10": [-0.2, 2.1, 3.8], "optB88-vdW": [0.8, 3.0, 4.5], "RPBE": [0.4, 2.6, 4.2], "range": [1.0, 0.9, 0.7], "range_without_RPBE": [1.0, 0.9, 0.7]}}}, "in_rev-vdW-DF2": {"apart": {"CH3C*": "C to 3 Ta", "CH2C*": "C to 3 Ta; C to 1 Ta", "H*": "H to 2 Ta"}, "along_the_path": {"before": {"eV_against_the_top_on_the_structures_mesh": -0.69, "parting_C2–H4_Å": 1.16, "bonded": "C to 3 Ta; C to 1 Ta; H to 1 Ta"}, "top": {"eV_against_the_top_on_the_structures_mesh": 0.0, "parting_C2–H4_Å": 2.89, "bonded": "C to 3 Ta; H to 1 Ta"}, "after": {"eV_against_the_top_on_the_structures_mesh": -0.07, "parting_C2–H4_Å": 3.04, "bonded": "C to 3 Ta; C to 1 Ta; H to 1 Ta"}}, "at_the_top": {"bonds_to_the_slab_Å": {"C1–Ta(s)": [2.26, 2.29, 2.34], "H4–Ta(s)": [1.79]}, "own_bonds_Å": {"C1–C2": 1.37, "C2–H3": 1.1, "C2–H5": 1.1}, "bader_charge_e": -1.37, "bader_charges_e": {"C1": -0.95, "C2": -0.08, "H3": 0.05, "H4": -0.43, "H5": 0.04}, "work_function_eV": {"clean": 4.28, "with_it": 4.41}, "d_band_centre_of_the_bonded_atoms_when_clean_eV": 0.94, "largest_move_of_a_slab_atom_Å": 0.23, "wavenumbers_cm-1": "77i 151 303 326 352 419 618 671 902 999 1317 1456 1703 2972 3052", "structure_Å": "C1 0.00 0.00 0.49; C2 0.06 -0.27 1.83; H3 -0.74 0.04 2.51; H4 -0.39 2.53 1.25; H5 0.93 -0.77 2.29; Ta(s) 1.52 -0.52 -1.20; Ta(s) -1.83 -0.47 -0.80; Ta(s) 0.18 2.07 -0.39"}}, "run_times": ["a search for a fragment's poses with the learned potential PET-MAD (101 atoms): 179 s on 16 vCPUs (AMD EPYC).", "a search for a step's saddles with the learned potential PET-MAD (101 atoms): 419 s on 16 vCPUs (AMD EPYC).", "rev-vdW-DF2 search for a saddle and its ends in our DFT code, with the learned potential PET-MAD choosing the steps (101 atoms): 1,146 s on 16 vCPUs (AMD EPYC).", "rev-vdW-DF2 relaxation of a slab in our DFT code (96 atoms): 72 s on 16 vCPUs (AMD EPYC).", "rev-vdW-DF2 single point on a slab in our DFT code, with a search for lower electronic states, 3 runs (96 to 101 atoms): 51 to 1,112 s each on 16 vCPUs (Intel Xeon).", "r²SCAN+rVV10 single point on a slab in our DFT code, with a search for lower electronic states, 2 runs (96 to 101 atoms): 514 to 567 s each on 16 vCPUs (Intel Xeon).", "optB88-vdW single point on a slab in our DFT code, with a search for lower electronic states, 2 runs (96 to 101 atoms): 78 to 262 s each on 16 vCPUs (AMD EPYC, Intel Xeon).", "RPBE single point on a slab in our DFT code, with a search for lower electronic states, 2 runs (96 to 101 atoms): 153 to 269 s each on 16 vCPUs (Intel Xeon).", "searches for saddles and their ends with a learned potential, and not DFT (101 atoms): 21 s on one shared H100.", "rev-vdW-DF2 force constants of an adsorbate by finite differences in our DFT code (101 atoms): 4,036 s on 16 vCPUs (Intel Xeon)."]}